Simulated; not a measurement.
{"formula": "Fe2Pt2Cu", "space_group": "C2/m", "property": "Bader charges", "method": {"name": "r²SCAN, with Bader's analysis of the density", "program": "our DFT code", "known_error": "In our tests on over 100 crystals, our DFT code's and VASP's mean charges of an element differed by 0.01 e in the median, and by about 0.3 e at most, in perchlorates, where our DFT code's match a calculation with all the electrons."}, "notes": ["A Bader charge is not an oxidation state: in a salt it's usually smaller, and in an alloy it also counts how the atoms share the space.", "Our own script averages the atoms' charges, and gives any maximum of the density on a bond between two like atoms of a non-metal or metalloid to those atoms.", "Electrons between the atoms, as in an electride, count as an atom's unless the density has a maximum there.", "The values leave out spin–orbit coupling.", "The remaining notes are on the crystal's structure and ground state.", "r²SCAN puts the magnetic metals Cr, Fe and Co too low in energy beside many of their compounds, so one that has been made can seem unstable, most of all where that element is among its competing phases.", "r²SCAN can give a metal moments that are too large, or that the real one lacks, and can choose the wrong order."], "structure": {"cell": {"a": 8.238, "b": 3.842, "c": 6.017, "beta": 134.49}, "sites": [["Fe", "4i", 0.1993, 0, 0.6168], ["Pt", "4i", 0.4155, 0, 0.2078], ["Cu", "2a", 0, 0, 0]], "relaxed_in": "r²SCAN", "starting_structure": "a calculated one from the Alexandria database"}, "values": {"mean_charges_e": {"Fe": 0.72, "Pt": -0.82, "Cu": 0.19}, "mean_basin_volumes_Å3": {"Fe": 10.4, "Pt": 18.1, "Cu": 11.1}}, "ground_state": {"method": "r²SCAN", "program": "our DFT code", "energy_above_hull_meV_per_atom": 54, "magnetic_order": "ferromagnetic"}, "run_times": {"this_property": ["Our DFT code, r²SCAN single point with Bader charges (5 atoms, 1,296 k-points, spin-polarised): 39 s on 16 vCPUs (AMD EPYC)."]}}